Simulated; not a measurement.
{"formula": "Ni2GeSi", "space_group": "Pmn2_1", "property": "vacancy", "of": {"defect": "Ni vacancy", "site": ["Ni", "2a", 0, 0.2319, 0], "charge": 0}, "method": {"name": "r²SCAN supercell, relaxed in a fixed cell", "program": "dft", "known_error": "In 25 pure metals the vacancy's energy was 0.3 eV from the measured one on average and up to 1.1 eV off; no alloy or metallic compound was checked, and of magnetic compounds only two oxides, whose O vacancies were 0.3 and 0.9 eV too high."}, "notes": ["It is in a supercell of 64 atoms that repeats every 10.3 Å.", "In the compound the chemical potential of Ni is at most its element's, and wherever it is lower, the vacancy costs less by as much.", "An element's sites are numbered in the order in which the structure lists them."], "structure": {"cell": {"a": 3.365, "b": 5.26, "c": 5.691}, "sites": [["Ni", "2a", 0, 0.2319, 0], ["Ni", "2a", 0, 0.7556, 0.1206], ["Ge", "2a", 0, 0.5643, 0.7282], ["Si", "2a", 0, 0.0655, 0.3945]], "relaxed_in": "r²SCAN", "starting_structure": "a calculated one from the Open Quantum Materials Database"}, "values": {"formation_energy_with_its_atom_put_in_its_element_eV": 1.66, "the_same_with_no_atom_moved_eV": 1.87, "element_as": "ferromagnetic fcc Ni (space group Fm-3m)", "change_of_net_moment_muB": 0.0}, "ground_state": {"method": "r²SCAN", "program": "dft", "energy_above_hull_meV_per_atom": 36, "magnetic_order": "none"}, "notes_on_the_results": {"notes": ["Of the sites that DFT relaxed, the cheapest is Ni1.", "Relaxing moves the nearest atoms: 3 Ge by 0.13 Å inwards on average; 3 Si by 0.04 Å inwards on average; 3 Ni by 0.03 Å outwards on average.", "A learned potential (PET-OMat) gave DFT its first guesses, and found no other low minimum by pushing the atoms around this vacancy. Also relaxed: Ni2, 0.07 eV higher (its largest move is Si's 0.20 Å)."]}, "run_times": {"this_property": ["The learned potential PET-OMat, relaxations of a supercell with a vacancy (63 atoms, 2 defect positions): 52 s on 16 vCPUs (AMD EPYC).", "r²SCAN relaxation in a fixed cell, 3 runs (3×3×3 k-mesh, 4 steps): from 52 s (63 atoms) to 56 s (64 atoms) on 16 vCPUs (AMD EPYC), summing to 2.7 min.", "r²SCAN single point, 9 runs: from 12 s (8 atoms, 1,536 k-points) to 3.5 min (63 atoms, 192 k-points) on 16 vCPUs (AMD EPYC), summing to 15 min.", "r²SCAN single point (8 atoms, 216 k-points): 12 s on 4 vCPUs (AMD EPYC).", "Together these used 4.9 vCPU-hours.", "Its runs, timed or not, include those on the perfect crystal, but not any shared ones behind its element's energy."]}}